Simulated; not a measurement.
{"formula": "TmAuSn", "space_group": "F-43m", "property": "Bader charges", "method": {"name": "r²SCAN, with Bader's analysis of the density", "program": "our DFT code", "known_error": "In our tests on ten compounds of lanthanides with 4f in the core, our DFT code's charge on the lanthanide was 0.03 to 0.08 e higher than VASP's, and no other element's differed by more."}, "notes": ["A Bader charge is not an oxidation state: in a salt it's usually smaller, and in an alloy it also counts how the atoms share the space.", "Our own script averages the atoms' charges, and gives any maximum of the density on a bond between two like atoms of a non-metal or metalloid to those atoms.", "The values leave out spin–orbit coupling.", "The remaining notes are on the crystal's structure and ground state.", "Tm is calculated as trivalent, with its 4f electrons held in the core, so their moment and levels are left out. Its PAW file is pslibrary's, regenerated with an added f projector that was set by agreement with VASP.", "In an intermetallic compound, boride, carbide or silicide of a transition metal, the gap in r²SCAN can be too wide as well as too narrow.", "With spin–orbit coupling a gap in r²SCAN is usually too narrow, so it needn't be nearer the real one than the gap without.", "The ground state's values with spin–orbit coupling are our DFT code's without it, plus the changes that VASP finds in r²SCAN, since our DFT code can't add it with our PAW files that hold 4f electrons in the core."], "values": {"mean_charges_e": {"Tm": 1.7, "Au": -1.57, "Sn": -0.13}, "mean_basin_volumes_Å3": {"Tm": 16.3, "Au": 28.3, "Sn": 27.9}}, "structure": {"cell": {"a": 6.619}, "sites": [["Tm", "4a", 0, 0, 0], ["Au", "4c", 0.25, 0.25, 0.25], ["Sn", "4b", 0.5, 0.5, 0.5]], "relaxed_in": "r²SCAN", "starting_structure": "a measured one from the Crystallography Open Database"}, "ground_state": {"method": "r²SCAN", "program": "our DFT code", "energy_above_hull_meV_per_atom": 0, "magnetic_order_without_4f_moments": "none"}, "run_times": {"this_property": ["Our DFT code, r²SCAN single point with Bader charges (3 atoms, 8×8×8 k-mesh): 6 s on 4 vCPUs (AMD EPYC)."]}}